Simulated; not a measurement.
{"formula": "K3Sc2PuS6", "space_group": "C2/m", "property": "Bader charges", "method": {"name": "r²SCAN, with Bader's analysis of the density", "program": "our DFT code", "known_error": "In our tests on over 100 crystals, our DFT code's and VASP's mean charges of an element differed by 0.01 e in the median, and by about 0.3 e at most, in perchlorates, where our DFT code's match a calculation with all the electrons."}, "notes": ["A Bader charge is not an oxidation state: in a salt it's usually smaller, and in an alloy it also counts how the atoms share the space.", "Our own script averages the atoms' charges, and gives any maximum of the density on a bond between two like atoms of a non-metal or metalloid to those atoms.", "The values leave out spin–orbit coupling.", "The remaining notes are on the crystal's structure and ground state.", "A partly filled 5f shell has several states in r²SCAN, and a calculation can end in one that is up to 0.1 eV per atom above the lowest, with another gap and another ranking of the magnetic orders.", "r²SCAN puts the filled 5f levels of plutonium too high and the empty ones too low, so the real gap may be much wider than r²SCAN's.", "r²SCAN can choose the wrong magnetic order, or give one to a crystal that really has none."], "caution": "The crystal's structure or ground state is in some doubt; see the notes after the results.", "values": {"mean_charges_e": {"K": 0.8, "Sc": 1.9, "Pu": 1.83, "S": -1.34}, "mean_basin_volumes_Å3": {"K": 20.8, "Sc": 10.5, "Pu": 20.4, "S": 31.6}}, "structure": {"cell": {"a": 6.81, "b": 11.857, "c": 7.62, "beta": 107.47}, "sites": [["K", "2a", 0, 0, 0], ["K", "4g", 0, 0.3361, 0], ["Sc", "4h", 0, 0.1671, 0.5], ["Pu", "2d", 0, 0.5, 0.5], ["S", "4i", 0.2149, 0, 0.6958], ["S", "8j", 0.2405, 0.3243, 0.6964]], "relaxed_in": "r²SCAN", "starting_structure": "a calculated one from the Alexandria database"}, "ground_state": {"method": "r²SCAN", "program": "our DFT code", "energy_above_hull_meV_per_atom": 12, "magnetic_order": "antiferromagnetic", "kind_of_order_is_decided_in_this_method": false}, "notes_on_the_results": {"notes": ["The remaining notes are on the crystal's structure and ground state.", "The ground state's moments on plutonium are the spins alone, without the orbital moments that spin–orbit coupling brings. The real moments on plutonium, and their order, may be quite different, or they may vanish.", "The magnetic order is undecided, since the lowest states are too close to rank with confidence.", "The gap depends on the order: in r²SCAN and on the same k-points, another state, with a net moment of 5.0 μB per formula unit, has a gap that is 0.06 eV narrower."]}, "run_times": {"this_property": ["Our DFT code, r²SCAN single point with Bader charges (24 atoms, 80 k-points, spin-polarised): 22 s on 16 vCPUs (AMD EPYC)."]}}